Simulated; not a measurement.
{"formula": "AgAu5In2", "space_group": "Pbam", "property": "Mössbauer parameters", "of": {"nucleus": "197Au"}, "method": {"name": "r²SCAN", "program": "dft", "known_error": "Those of linear gold(I) were 11 to 38% too small, and those of square-planar gold(III) up to 1.9 mm/s off, most of all where the measured one is near zero."}, "notes": ["Spin–orbit coupling is left out, which can move the gradients at and beside Au and In. In our tests it moved some heavy elements' by next to nothing, and Bi's in Bi₂Se₃ by over half."], "caution": "Some of these results are doubtful; see the notes after them.", "structure": {"cell": {"a": 5.842, "b": 11.726, "c": 4.3}, "sites": [["Ag", "2a", 0, 0, 0], ["Au", "2c", 0, 0.5, 0], ["Au", "4g", 0.0118, 0.251, 0], ["Au", "4h", 0.2305, 0.8798, 0.5], ["In", "4h", 0.2352, 0.6283, 0.5]], "relaxed_in": "r²SCAN", "starting_structure": "a calculated one from the Alexandria database"}, "values": {"sites": {"Au1": {"isomer_shift_mm_per_s": null, "quadrupole_splitting_mm_per_s": -0.86, "Vzz_1e21_V_per_m2": -7.94, "asymmetry": 0.32, "Vzz_axis": "at 31° to its shortest bond (to Au)"}, "Au2": {"isomer_shift_mm_per_s": null, "quadrupole_splitting_mm_per_s": -0.77, "Vzz_1e21_V_per_m2": -7.18, "asymmetry": 0.28, "Vzz_axis": "at 35° to its shortest bond (to Au)"}, "Au3": {"isomer_shift_mm_per_s": null, "quadrupole_splitting_mm_per_s": -0.92, "Vzz_1e21_V_per_m2": -8.46, "asymmetry": 0.42, "Vzz_axis": "along c"}}}, "ground_state": {"method": "r²SCAN", "program": "dft", "energy_above_hull_meV_per_atom": 42, "magnetic_order": "none"}, "notes_on_the_results": {"notes": ["The parameters are for atoms at rest. Velocities are for the γ ray of 77.3 keV. The splitting has the sign of eQVzz, for the ground level's tabulated quadrupole moment Q of +547 mb (Stone, IAEA, INDC(NDS)-0833, 2021). A site's number counts its element's sites in the structure's order.", "At Au1 the isomer shift comes out as +0.59 mm/s.", "At Au1, a coarser mesh of k-points changes the quadrupole splitting by 0.05 mm/s.", "At Au2 the isomer shift comes out as +0.21 mm/s.", "At Au3 the isomer shift comes out as +0.73 mm/s.", "At Au3, a coarser mesh of k-points changes the quadrupole splitting by 0.08 mm/s.", "By Löwdin's projections in the DFT code, Au1's d orbitals hold 9.73 electrons, and dxy + dx²−y² − (dxz + dyz)/2 − dz² is −0.04, with z along the axis of Vzz; Au2's d orbitals hold 9.73 electrons, and dxy + dx²−y² − (dxz + dyz)/2 − dz² is −0.04, with z along the axis of Vzz; Au3's d orbitals hold 9.73 electrons, and dxy + dx²−y² − (dxz + dyz)/2 − dz² is −0.05, with z along the axis of Vzz. These counts move charge from anions to cations, so they compare only between sites with like neighbours, and to about 0.03 electron. A positive imbalance makes Vzz more positive, but uneven p orbitals, which aren't counted, often outweigh it.", "The isomer shift is against a source in Pt, from the density at the nucleus by a straight line that is fitted to the measured shifts of 12 sites. It misses those by nearly a fifth of their range, so the shift isn't given as a value."]}, "run_times": {"this_property": ["r²SCAN single point with electric field gradients (16 atoms, 616 k-points): 1.8 min on 4 vCPUs (Intel Xeon).", "r²SCAN single point with electric field gradients on a coarser k-mesh as a check (16 atoms, 288 k-points): 1.8 min on 4 vCPUs (Intel Xeon).", "r²SCAN single point (16 atoms, 288 k-points): 14 s on 16 vCPUs (AMD EPYC).", "Together these used 18 vCPU-minutes."]}}